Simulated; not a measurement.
{"film": "Rh", "face": "Rh(100)", "precursor": "[RhCl(PF3)2]2", "co_reactants": ["B2H6"], "about": "A calculated cycle of thermal atomic layer deposition (ALD), in growth on one face of the film itself, so it says nothing of nucleation on another material. Its values are calculated, and use a measurement only where they say so. The precursor and the process may never have been tried, and volatility wasn't calculated. * marks an adsorbed species, (g) a gas and (s) a solid. Formulas show which atoms are joined, and no multiple bonds.", "caveat": "In rev-vdW-DF2's tests of this slab with Cl, CO and an adatom, a finer k-mesh than the energies' moved an energy of adsorption by up to 0.01 eV (0.6%), a wider cell (where the site was the same) by 0.007 eV (0.4%), and more held layers by 0.02 eV (1.1%), where the percentages are of those energies' mean size.", "series": ["Thermal ALD on Rh(100) with B2H6, in which the metal's precursor changes", "Thermal ALD on Rh(100) from [RhCl(PF3)2]2, in which the co-reactant changes", "Thermal ALD from [RhCl(PF3)2]2 and B2H6, in which the film or its face changes"], "conditions": "[RhCl(PF3)2]2 at 10 Pa for 2 s, then B2H6 at 100 Pa for 10 s, each followed by 5 s in vacuum. Single RhCl(PF3)2 units are in equilibrium with larger molecules, which are taken to land as such units with no barrier. Single BH3 units are in equilibrium with larger molecules, which are taken to land as such units with no barrier.", "method": {"slab": "The slab was cut from the crystal at rev-vdW-DF2's lattice (a = 3.811 Å), and is 7.6 Å thick, with its lowest 60% of atoms held. In rev-vdW-DF2 its surface energy is 14% above that of the lowest face that was tried, (111).", "dft": "Plane-wave PAW DFT in our DFT code. Each adsorbed fragment and each step was calculated alone on a slab about 11 to 14 Å wide. Learned potentials proposed poses and paths, and rev-vdW-DF2 gave the structures and the adsorbates' harmonic vibrations. r²SCAN+rVV10, optB88-vdW and RPBE are single points on those. optB88-vdW is close kin to rev-vdW-DF2, so their agreement shows little. RPBE has no dispersion, and can leave a molecule unbound on those structures, which acts as a false barrier to its landing, so its kinetics means little for bulky precursors.", "network": "The steps were listed by rule: the loss of each ligand, the scissions of small fragments, chosen transfers of H and of ligands, and the ways to volatile products. A step outside that list may be faster. A metal complex or silane that any of our cycles doses is taken only in the pose in which it lands, even where a step makes it on the face. Some have a form that is lower by 0.2 to about 2 eV, so such a step can be far too slow.", "rates": "Harmonic transition-state theory, on the adsorbates' own modes less a saddle's lowest, with those under 50 cm⁻¹ raised to that, and ideal gases with their full entropy. There's no tunnelling, and equivalent paths count once. Diffusion and a molecule's landing in its adsorbed state are assumed to have no barrier. An atom joins or leaves a solid, with no barrier, as a bare adatom. On a flat face a lone one usually lies well above the solid, so the last ligand may leave more easily at a real step or island. A metal atom can also do so with one of the face's O, as at a kink, and in a further run with one halogen. Either can give etching, which may or may not be real. Where DFT's layers of a compound film's own elements, or of Al or Zn, gather into islands, atoms also pass straight between those and the solids, which can speed etching as well as growth, though a step's values are a lone adatom's. Other atoms first have to leave theirs.", "simulation": "Our own mean-field rate equations, with 15 sites a nm² and nothing fitted to measurements, ran from the clean face for up to 100 cycles. Residues can go on building up for thousands, so even a growth that isn't marked as still changing may later fall, or stop. By-products never return, one with a metal, Si or B but no C or H leaves no faster than its vapour pressure in that functional allows (where it isn't also a reactant, and the calculated solids and 100 Pa of O2 can make it up; RPBE's is often many powers of ten above the others', and can give false etching), and the face keeps its structure. In a cycle, residues stay on top and block the face, and a solid that their chemical potentials favour is only noted. The precursor was also run by itself, on the steps that all its cycles on this face share, and once more with its metal's carbides, nitrides, oxides and phosphides free to grow and one atomic layer of the film within reach. Any carbon of its own can also become graphite, with no barrier, in a third such run, and in no other. In those three its own O, and its N except on a nitride, are crowded as its other fragments are. No other solid has a surface of its own, so the model can miss the growth of an oxide that ends a real window. The cycles ended sooner only where they repeated exactly, or were very slow to integrate. Any others are marked as still changing if their deposit varied by over 5% plus 0.005 atoms a nm² in the last 30, unless they swing. A swing's mean can depend on the time steps. Si or B that nothing takes up stays adsorbed, so its dose limits itself by assumption. Bare foreign adatoms that are under 1e-20 a site name no solid, unless the face also holds islands of them, or bare carbon chains. A gas whose solids weren't calculated is assumed to have another halide's vapour pressure: RhCl3 takes RhI3's. In rev-vdW-DF2 at 300 °C, 37 pairs of one metal's like chlorides, bromides and iodides, of which at least one was under 100 Pa, differed by a mean 0.8 powers of ten (6% of the free energy of vaporisation), and Mo's and Rh's fluorides by up to 4.", "crowding": "A fragment's binding weakens as in DFT's layers of it, or of one with the same two or more atoms other than H, and steeply beyond the densest, which a small cell can make too sharp for a large ligand. Any other, and NH3, is raised by the layer's spreading pressure times its van der Waals footprint, and if it's volatile by at most its binding. Any attraction in DFT's layers is left out, unless single atoms gather into islands. A gas with a calculated vapour pressure counts as volatile above 1e-4 Pa, a sharp switch that can itself start or stop the growth. Only this cycle's own layers lend their curves, so another cycle on this face may crowd the same fragment differently. A molecule that may lie on top of the layer takes almost no room, so one that evaporates slowly can pile up past a layer. A metal complex's saddle is raised as its reactants are, and any other by the mean of its two sides. There are no hydrogen bonds between unlike species, so NH3 and H2O are hindered too much. In 5678 of our rev-vdW-DF2 calculations of a fragment or a saddle in a layer of another, made after this rule was chosen, the mean rise was 0.52 eV, and 0.80 eV by this rule, whose mean error was 0.50 eV (77% of the rises' mean size). 40% of those layers were of O, CO, Cl or F, and 75% on pure metals. A full layer can jam, since a step's products need their whole size in it, which can give a false lack of growth. Growth can be very sensitive to those sizes: making one residue 7% smaller cut one cycle's a hundredfold, and giving fragments that differ only in H their own sizes, in place of one, moved some onsets by over 200 K, in several functionals alike. The model also assumes that H crowds only H, that bare metal atoms crowd only each other, that a co-reactant's own O, N, halogen, Si, B, Al or Zn species crowd only each other (but for O beside a halide or oxide precursor), and that all the rest crowd each other. In DFT's layers those groups do crowd each other. The assumption stands in for a real layer's defects and for reactions on top of it, so the groups' amounts can add up to more than a real face holds. One further run has a single group. B with one or two H or halogens and no layer of its own is assumed to be crowded as B is, since by its footprint a full layer of B could never leave."}, "checks_against_measurements": ["This model missed our pass mark against published processes (70% of each outcome right, and temperatures within 50 K, better than guessing their median and 75% in order). So did an earlier version, whose cases guided its changes. It ran at its own doses, on flat faces, and is fitted to no case, but wasn't built blind to any. Growth counted, self-limited or not, at any temperature that the paper tried, unless one foreign solid stayed favoured. The figures are rev-vdW-DF2's. Its new cases are too few for a pass. Of 6 processes that grew the metal, it grew it in 3, but all of those are just old cases with one more dose. In 6 that grew an oxide or a nitride, it grew no metal, but nothing else either. For 7 precursors, its temperatures of decomposition were a mean 219 K from the published ones (42% of the absolute temperature; +162 K with its sign), or 120 K (23%; +40 K) if their carbon can become graphite, against 85 K for guessing their median. Many of the published ones are only upper bounds, and one is disputed. On the old cases, which are no test of the changes, it grew the metal in 19 of the 24 that did (RPBE in 4, and rev-vdW-DF2 in 2 if every adsorbate crowds every other), and wrongly in 3 of the 11 that didn't. It was off by 78 K (16%; +58 K) in 18 lowest reported temperatures of growth, against 47 K for guessing, and by 267 K (50%; +255 K) in 8 of decomposition, or 126 K (24%; +37 K) with graphite, against 86 K. Temperatures outside 50 to 650 °C count as those ends, and without graphite 9 of the 15 precursors didn't decompose below 650 °C. Most of the processes that grew the metal burn the ligands of Ru, Rh or Ir, and none confirms the model's growth from a chloride, or of a silicide or an aluminide.", "The model also missed our pass mark on published processes for Co, Cu, Ni, Pt, W and four nitrides, with no silicide or aluminide among them. They were listed beforehand, but the model was then changed after runs on closely related cycles, and a few weren't calculated. In rev-vdW-DF2 it grew the metal in 13 of 15 that did (7 if every adsorbate crowds every other, and 4 in RPBE), though two of those were only a Cu precursor's own decomposition. The count stayed at 13 until more of nitrogen's steps were added, which made it 14, but that came after these results had been seen, so the gain is no test. It grew the metal in just 2 of 12 more that had been set aside as poorer tests. It grew a conducting nitride in 2 of 10 that did, and only from 450 °C. Of 28 that gave an oxide, another nitride or nothing, it wrongly grew the conductor in 11 (4 with that crowding), and nothing in 14. With O₂ or O₃ as the only co-reactant, all 12 processes of Co, Cu, Ni and W really gave oxides, but it gave the metal in 7. It was off by a mean 122 K (23% of the absolute temperature; +89 K with its sign) in 11 lowest reported temperatures of growth, most of all on the nitrides, against 79 K for guessing their median. In 11 temperatures of decomposition, many only bounds and none on Cu or Ni, it was off by 264 K (51%; +264 K), or 135 K (26%; +84 K) with graphite, against 66 K. Those figures count as 650 °C the 2 that didn't grow below that, and the 7 that didn't decompose (1 with graphite).", "Against the tabulated enthalpies of 26 whole reactions of 12 precursors (halides, carbonyls and RuO₄), for each molecule of precursor, the mean absolute error was 1.57 eV (47% of the mean size) in rev-vdW-DF2, 1.59 (47%) in r²SCAN+rVV10, 1.94 (57%) in optB88-vdW and 1.76 (52%) in RPBE. Every one was too far uphill in every method, so the methods' spread doesn't show this error. VASP repeated three of them in all but RPBE, and was a further 0.05 to 0.36 eV uphill (2% to 13% of the error). In rev-vdW-DF2, 93 differences between them of over 0.3 eV (5.1 on average) were 15% off, and 95% had the right sign. So rev-vdW-DF2 missed our pass mark (0.5 eV and 15%). For 3 that burn two precursors' ligands, the mean absolute error was 5.53 eV (8.9% of the mean size) in rev-vdW-DF2, 4.46 (7.1%) in r²SCAN+rVV10, 5.67 (9.1%) in optB88-vdW and 4.88 (7.8%) in RPBE. So rev-vdW-DF2 missed our pass mark (the same).", "Against 15 barriers of small molecules on Ru, Rh, Ir and NiAl, derived from measurements (three are those of functionals that match molecular beams, one of them RPBE), the mean absolute error was 0.41 eV (46% of the mean size) in rev-vdW-DF2, 0.50 (55%) in r²SCAN+rVV10, 0.35 (39%) in optB88-vdW and 0.16 (18%) in RPBE. On average rev-vdW-DF2 put the 7 from the gas 0.56 eV (77%) too low, the 5 splittings on the surface 0.29 eV (31%) too low and the 3 recombinations 0.28 eV (22%) too high. In rev-vdW-DF2, 29 differences between them of over 0.2 eV (0.87 on average) were 58% off, and 86% had the right sign. So rev-vdW-DF2 missed our pass mark (0.2 eV and 25%, with differences under 50% off and 85% right in sign). RPBE met it. Trends between faces are barely tested. No measured case had a halogen, a precursor or a large ligand, or was on Mo or a silicide.", "Against 9 binding energies of H, O and small molecules on Ru, Rh and Ir, derived from measurements, the mean absolute error was 0.33 eV (29% of the mean size) in rev-vdW-DF2, 0.49 (43%) in r²SCAN+rVV10, 0.33 (29%) in optB88-vdW and 0.29 (25%) in RPBE. In rev-vdW-DF2, all of them were too strong. RPBE's error is mostly that of NH₃ and two alkanes, which it binds too weakly or not at all. In rev-vdW-DF2, 7 differences between them of over 0.2 eV (0.61 on average) were 25% off, and 100% had the right sign. So rev-vdW-DF2 missed our pass mark (0.2 eV and 25%, with differences under 50% off and 85% right in sign). Trends between faces are barely tested. No measured case had a halogen, a precursor or a large ligand, or was on Mo or a compound."], "this_network": {"fragments": 39, "steps": {"with a saddle": 31, "with no saddle on their lowest proposed path": 5, "with an estimated top": 4, "dropped, since a fragment of theirs falls apart by itself": 6, "left out for want of a value": 2}, "layers": 7, "left_out": ["BH3* + Cl* → BH2* + HCl*", "BCl* + H* → HCl* + B*"]}, "how_steps_are_given": "Each functional's list is the reaction energy and the barrier (electronic, in eV), and log10 of the rate constant per second at 200, 300 and 400 °C. All are for the bare face, and count from reactants that lie apart, so crowding changes them. A rate is the constant times each reactant's coverage, and a landing's is for one site at its dose's pressure. The bonds and the prefactor are rev-vdW-DF2's, and the prefactor goes with the electronic barrier at 300 °C. The lists of fastest steps rank only scissions, chosen transfers and desorption, and not additions or most other reverse steps, which may be faster.", "cycle": {"simulation": "rev-vdW-DF2's at 100 °C", "outcome": "self-limited growth", "its last cycle's balance for each Rh atom, to two figures, without traces but with side reactions, which an endless supply of gas can make huge": "0.5 [RhCl(PF3)2]2(g) + 0.1 B2H6(g) + 0.14 BH3(g) → Rh(s) + 0.29 BCl3(g) + 2 PF3(g) + 0.058 BHCl2(g) + 0.47 H2(g)", "route": "One closed route along that cycle's net flows, for one unit of Rh. Others run beside it, so its net reaction needn't be the balance.", "net": {"reaction": "1/2 [RhCl(PF3)2]2(g) + 1/6 B2H6(g) → Rh(s) + 1/3 BCl3(g) + 2 PF3(g) + 1/2 H2(g)", "electronic energy, and free energy at 200, 300 and 400 °C with each gas at 1 bar, in eV": {"rev-vdW-DF2": [0.59, -1.21, -1.54, -1.87], "r²SCAN+rVV10": [1.18, -0.62, -0.95, -1.27], "optB88-vdW": [0.64, -1.16, -1.49, -1.81], "RPBE": [0.52, -1.28, -1.61, -1.93]}, "agreement": "The functionals agree on the sign at 300 °C, where they differ by up to 0.66 eV, or 47% of its mean size.", "by_other_methods": {"about": "Enthalpy at 298 K, partly from measurement. The gases and the solid's free atoms are in each method, in Gaussians, with rev-vdW-DF2's vibrations. The atoms condense by their elements' measured enthalpies of sublimation (CRC Handbook, 2000), and a compound forms from its elements in rev-vdW-DF2. It has no spin–orbit coupling, whose lowering of a heavy atom would put deposition further downhill. No rate or simulation uses it. Against the tabulated enthalpies of 12 reductions of gaseous halides and oxides by H₂, the mean absolute error was 0.46 eV (20% of the mean size) in ωB97M-V, 0.55 (23%) in ωB97M(2) and 0.35 (15%) in CCSD(T). So ωB97M-V missed our pass mark (0.5 eV and 15%). On the 26 reactions by which the slabs' methods were checked, the mean absolute error was 0.72 eV (21% of the mean size) in ωB97M-V, 0.85 (25%) in ωB97M(2) and 0.32 (9.4%) in CCSD(T). On the 3 that burn ligands, the mean absolute error was 1.68 eV (2.7% of the mean size) in ωB97M-V, 1.68 (2.7%) in ωB97M(2) and 0.32 (2.1%) in CCSD(T) (on the 1 that gave a value). No scored case had Rh or Ir.", "enthalpy_at_25_°C_eV": {"ωB97M-V": 0.16, "ωB97M(2)": 0.71}}}, "doses": [{"dose": "[RhCl(PF3)2]2", "sum": "1/2 [RhCl(PF3)2]2(g) + 1/3 B* → Rh(s) + 1/3 BCl3(g) + 2 PF3(g)", "steps": [{"step": "[RhCl(PF3)2]2(g) → 2 RhCl(PF3)2*", "times": "1/2", "rev-vdW-DF2": [-5.56, 0.0, 3.5, 3.5, 3.4], "r²SCAN+rVV10": [-6.58, 0.0, 3.5, 3.5, 3.4], "optB88-vdW": [-5.61, 0.0, 3.5, 3.5, 3.4], "RPBE": [-2.56, 0.0, 3.5, 2.3, 0.3]}, {"step": "RhCl(PF3)2* → RhCl(PF3)* + PF3*", "rev-vdW-DF2": [-0.25, 0.05, 11.5, 11.6, 11.6], "r²SCAN+rVV10": [-0.18, 0.07, 11.3, 11.4, 11.5], "optB88-vdW": [-0.24, 0.05, 11.4, 11.5, 11.6], "RPBE": [-0.47, 0.07, 11.2, 11.3, 11.4], "bonds_at_the_saddle": "Rh–P 3.25 Å", "log10_prefactor": 12.0}, {"step": "RhCl(PF3)* → RhCl* + PF3*", "rev-vdW-DF2": [-0.11, 0.12, 11.2, 11.4, 11.5], "r²SCAN+rVV10": [-0.1, 0.0, 12.4, 12.4, 12.4], "optB88-vdW": [-0.12, 0.14, 11.0, 11.2, 11.4], "RPBE": [-0.28, 0.34, 8.9, 9.5, 9.9], "bonds_at_the_saddle": "Rh–F 2.54 Å", "log10_prefactor": 12.5}, {"step": "PF3* → PF3(g)", "times": "2", "rev-vdW-DF2": [1.85, 1.85, -2.3, 0.9, 3.2], "r²SCAN+rVV10": [2.31, 2.31, -7.2, -3.1, -0.3], "optB88-vdW": [1.85, 1.85, -2.3, 0.9, 3.1], "RPBE": [1.27, 1.27, 3.9, 6.1, 7.5], "log10_prefactor": 17.2}, {"step": "RhCl* → Rh* + Cl*", "rev-vdW-DF2": [-0.23, 0.17, 10.5, 10.8, 11.0], "r²SCAN+rVV10": [-0.38, 0.08, 11.5, 11.7, 11.7], "optB88-vdW": [-0.2, 0.17, 10.5, 10.8, 11.0], "RPBE": [0.12, 0.41, 8.0, 8.7, 9.3], "bonds_at_the_saddle": "Rh–Cl 2.54 Å", "log10_prefactor": 12.3}, {"step": "Cl* + B* → BCl*", "times": "1/3", "rev-vdW-DF2": [0.71, 0.96, 2.6, 4.3, 5.6], "r²SCAN+rVV10": [0.98, 1.14, 0.7, 2.8, 4.3], "optB88-vdW": [0.63, 0.94, 2.8, 4.6, 5.8], "RPBE": [0.37, 0.8, 4.3, 5.7, 6.8], "bonds_at_the_saddle": "B–Cl 2.00 Å", "log10_prefactor": 12.8}, {"step": "BCl* + Cl* → BCl2*", "times": "1/3", "note": "Its lowest proposed path had no saddle. Any further barrier is the height of a pose on that path over the lowest one.", "rev-vdW-DF2": [1.22, 1.48, -2.4, 0.5, 2.5], "r²SCAN+rVV10": [1.39, 1.68, -4.5, -1.3, 0.9], "optB88-vdW": [1.14, 1.34, -1.0, 1.6, 3.5], "RPBE": [1.15, 1.35, -1.0, 1.6, 3.4], "log10_prefactor": 13.5}, {"step": "BCl2* + Cl* → BCl3*", "times": "1/3", "rev-vdW-DF2": [1.01, 1.06, 1.3, 3.3, 4.6], "r²SCAN+rVV10": [1.15, 1.23, -0.5, 1.8, 3.4], "optB88-vdW": [1.0, 1.0, 2.0, 3.9, 5.2], "RPBE": [0.97, 0.97, 2.3, 4.2, 5.5], "bonds_at_the_saddle": "B–Cl 2.23 Å", "log10_prefactor": 12.6}, {"step": "BCl3* → BCl3(g)", "times": "1/3", "rev-vdW-DF2": [1.62, 1.62, -0.3, 2.6, 4.5], "r²SCAN+rVV10": [2.02, 2.02, -4.5, -0.9, 1.6], "optB88-vdW": [1.56, 1.56, 0.4, 3.1, 5.0], "RPBE": [0.27, 0.27, 13.0, 13.1, 13.1], "log10_prefactor": 16.8}, {"step": "Rh* → Rh(s)", "reaction_energy_eV": {"rev-vdW-DF2": -0.83, "r²SCAN+rVV10": -0.84, "optB88-vdW": -0.76, "RPBE": -0.67}}]}, {"dose": "B2H6", "sum": "1/6 B2H6(g) → 1/2 H2(g) + 1/3 B*", "steps": [{"step": "B2H6(g) → 2 BH3*", "times": "1/6", "rev-vdW-DF2": [-3.69, 0.0, 5.2, 5.1, 5.1], "r²SCAN+rVV10": [-4.38, 0.0, 5.2, 5.1, 5.1], "optB88-vdW": [-3.16, 0.0, 5.2, 5.1, 5.1], "RPBE": [-2.5, 0.0, 5.2, 5.1, 5.1]}, {"step": "BH3* → BH2* + H*", "times": "1/3", "rev-vdW-DF2": [-0.45, 0.04, 13.0, 13.1, 13.1], "r²SCAN+rVV10": [-0.56, 0.01, 13.0, 13.1, 13.1], "optB88-vdW": [-0.4, 0.06, 13.0, 13.1, 13.1], "RPBE": [-0.39, 0.06, 13.0, 13.1, 13.1], "bonds_at_the_saddle": "B–H 1.75 Å", "log10_prefactor": 13.4}, {"step": "BH2* → BH* + H*", "times": "1/3", "rev-vdW-DF2": [-0.21, 0.13, 11.9, 12.2, 12.4], "r²SCAN+rVV10": [-0.21, 0.17, 11.4, 11.8, 12.1], "optB88-vdW": [-0.26, 0.09, 12.3, 12.6, 12.7], "RPBE": [-0.21, 0.11, 12.1, 12.4, 12.6], "bonds_at_the_saddle": "B–H 1.83 Å", "log10_prefactor": 13.3}, {"step": "BH* → B* + H*", "times": "1/3", "rev-vdW-DF2": [-0.35, 0.0, 12.7, 12.8, 12.8], "r²SCAN+rVV10": [-0.41, 0.0, 12.8, 12.8, 12.8], "optB88-vdW": [-0.35, 0.01, 12.7, 12.7, 12.7], "RPBE": [-0.32, 0.01, 12.7, 12.7, 12.7], "bonds_at_the_saddle": "B–H 1.41 Å", "log10_prefactor": 12.8}, {"step": "2 H* → H2*, with no saddle by assumption", "times": "1/2", "note": "Many starts of H2* fell apart as they relaxed on the learned potential PET-MAD, so the simulation lets it split and rejoin with no saddle, beside any path that has one. DFT didn't test that.", "reaction_energy_eV": {"rev-vdW-DF2": 0.99, "r²SCAN+rVV10": 1.2, "optB88-vdW": 0.89, "RPBE": 0.8}}, {"step": "H2* → H2(g)", "times": "1/2", "rev-vdW-DF2": [0.05, 0.05, 11.3, 11.2, 11.2], "r²SCAN+rVV10": [0.08, 0.08, 11.0, 11.0, 11.0], "optB88-vdW": [0.07, 0.07, 11.1, 11.1, 11.1], "RPBE": [-0.05, 0.0, 12.4, 12.1, 11.9], "log10_prefactor": 11.7}]}]}, "competing_reactions": {"fastest_steps_of_each_reactant_and_ligand": {"RhCl(PF3)2*": [{"step": "RhCl(PF3)2* → Rh(PF3)2* + Cl*, with no saddle by assumption", "note": "Many starts of RhCl(PF3)2* fell apart as they relaxed on the learned potential PET-MAD, so the simulation lets it split and rejoin with no saddle, beside any path that has one. DFT didn't test that.", "reaction_energy_eV": {"rev-vdW-DF2": -0.36, "r²SCAN+rVV10": -0.57, "optB88-vdW": -0.26, "RPBE": 0.02}}, {"step": "RhCl(PF3)2* → RhCl(PF3)* + PF3*", "values": "as above"}, {"step": "RhCl(PF3)2* → Rh(PF3)2* + Cl*", "rev-vdW-DF2": [-0.36, 0.21, 9.9, 10.2, 10.5], "r²SCAN+rVV10": [-0.57, 0.23, 9.7, 10.1, 10.4], "optB88-vdW": [-0.26, 0.22, 9.7, 10.1, 10.4], "RPBE": [0.02, 0.21, 9.9, 10.3, 10.5], "bonds_at_the_saddle": "Rh–Cl 3.23 Å", "log10_prefactor": 12.1}, {"step": "RhCl(PF3)2* → RhCl(PF3)2(g)", "rev-vdW-DF2": [3.95, 3.95, -24.0, -16.8, -11.8], "r²SCAN+rVV10": [4.56, 4.56, -30.5, -22.2, -16.4], "optB88-vdW": [4.0, 4.0, -24.5, -17.3, -12.2], "RPBE": [2.1, 2.1, -4.3, -0.6, 2.0], "log10_prefactor": 17.9}], "BH3*": [{"step": "BH3* → BH2* + H*", "values": "as above"}, {"step": "BH3* → BH3(g)", "rev-vdW-DF2": [2.87, 2.87, -15.1, -9.7, -5.9], "r²SCAN+rVV10": [3.27, 3.27, -19.4, -13.2, -8.9], "optB88-vdW": [2.55, 2.55, -11.7, -6.9, -3.5], "RPBE": [2.22, 2.22, -8.2, -4.0, -1.0], "log10_prefactor": 15.5}], "PF3*": [{"step": "PF3* → PF2* + F*", "rev-vdW-DF2": [0.05, 0.91, 3.4, 5.0, 6.2], "r²SCAN+rVV10": [-0.06, 0.97, 2.8, 4.5, 5.8], "optB88-vdW": [0.11, 0.93, 3.2, 4.9, 6.1], "RPBE": [0.24, 1.09, 1.5, 3.4, 4.8], "bonds_at_the_saddle": "F–P 2.28 Å", "log10_prefactor": 13.1}, {"step": "PF3* → PF3(g)", "values": "as above"}]}, "the_precursor_alone": {"about": "One dose and purge of the precursor on the clean face at 400 °C, in rev-vdW-DF2's simulation.", "gases_given_off_less_taken_up_per_nm2": {"PF3(g)": 17, "[RhCl(PF3)2]2(g)": -2.9, "RhCl(PF3)2(g)": -2.8, "Cl2(g)": 0.82}, "left_on_each_nm2": {"Cl*": 6.9}, "doubt": "For its gases to leave at 400 °C, the model's crowding has to weaken their binding: Cl2's by at least 2.6 eV. On a real face they may stay, or react in another way.", "one_of_its_routes": "[RhCl(PF3)2]2(g) → 2 Rh(s) + 4 PF3(g) + 2 Cl*", "steps": [{"step": "[RhCl(PF3)2]2(g) → 2 RhCl(PF3)2*", "values": "as above"}, {"step": "RhCl(PF3)2* → RhCl(PF3)* + PF3*", "times": "2", "values": "as above"}, {"step": "RhCl(PF3)* → RhCl* + PF3*", "times": "2", "values": "as above"}, {"step": "PF3* → PF3(g)", "times": "4", "values": "as above"}, {"step": "RhCl* → Rh* + Cl*", "times": "2", "values": "as above"}, {"step": "Rh* → Rh(s)", "times": "2", "values": "as above"}]}, "by_thermodynamics": {"about": "Each reactant's most favourable overall reaction by itself or with the film, whatever its rate, among the calculated solids and this network's gases, by rev-vdW-DF2's free energy at 300 °C.", "[RhCl(PF3)2]2": {"reaction": "[RhCl(PF3)2]2(g) → 2 Rh(s) + 4 PF3(g) + Cl2(g)", "electronic energy, and free energy at 200, 300 and 400 °C with each gas at 1 bar, in eV": {"rev-vdW-DF2": [3.83, 0.48, -0.14, -0.76], "r²SCAN+rVV10": [5.17, 1.83, 1.2, 0.59], "optB88-vdW": [3.93, 0.59, -0.03, -0.65], "RPBE": [3.63, 0.29, -0.34, -0.95]}, "agreement": "The functionals disagree on the sign at 300 °C, where they differ by up to 1.54 eV, or 360% of its mean size."}, "B2H6": {"reaction": "14/3 Rh(s) + B2H6(g) → 2/3 Rh7B3(s) + 3 H2(g)", "electronic energy, and free energy at 200, 300 and 400 °C with each gas at 1 bar, in eV": {"rev-vdW-DF2": [-1.69, -3.19, -3.42, -3.66], "r²SCAN+rVV10": [-1.69, -3.18, -3.42, -3.66], "optB88-vdW": [-1.39, -2.88, -3.12, -3.36], "RPBE": [-1.43, -2.92, -3.15, -3.4]}, "agreement": "The functionals agree on the sign at 300 °C, where they differ by up to 0.30 eV, or 9% of its mean size."}}, "decomposition_in_the_gas": {"method": "Single points in Gaussian bases in our DFT code, on PBE0-D3(BJ) structures, for the single steps that a search with the learned potential OrbMol-v2 found likeliest. Saddles have transition-state theory's rates, and bonds that break without one a ceiling, from rejoining at every collision. The rates are for 10 Pa of the vapour in 100 Pa of N2, and are forward ones alone, so less is lost where the products rejoin. Surfaces, chains and routes of several steps aren't counted, and can be far faster. Against 5 measured rates of silanes' and aluminium alkyls' eliminations at high pressure, the rates were off by a mean factor of 18.1 in ωB97M-V, 19.8 in PBE0-D3(BJ) and 86.0 in r²SCAN-D4. As free-energy barriers, in ωB97M-V, 8 differences between them of over 0.2 eV (0.68 on average) were 29% off, and 100% had the right sign. So ωB97M-V missed our pass mark (tenfold, with differences under 50% off and 85% right in sign). No transition metal's rate was checked, nor the slowing at low pressure. These rates aren't in the simulation.", "[RhCl(PF3)2]2": {"fastest_at_400_°C": "Rh2Cl2(PF3)4 → Rh2Cl2(PF3)3 + PF3", "log10 of a ceiling on the calculated channels' forward rate per second at 200, 300 and 400 °C": {"ωB97M-V": [-3.0, 1.0, 3.8], "PBE0-D3(BJ)": [-5.1, -0.7, 2.4], "r²SCAN-D4": [-7.0, -2.3, 1.1], "ωB97M(2)": [-5.8, -1.3, 1.9]}, "notes_on_the_results": {"doubts": ["The splitting of Rh2Cl2(PF3)4 isn't counted as decomposition. In ωB97M-V, under 0.1% of the formula units in 10 Pa are single RhCl(PF3)2 at 100 °C, and 0.626% at 400 °C. The total lacks their reactions with each other, and the oligomers' own channels, but for a neutral ligand's loss."]}}, "B2H6": {"fastest_at_400_°C": "BH3 → BH + H2", "doubts": ["These are the rates of the route through single BH3 alone, and neither the vapour's rate nor a ceiling on it: at 300 °C it's mostly oligomers, which may decompose far faster by themselves.", "The splitting of B2H6 isn't counted as decomposition. In ωB97M-V, under 0.1% of the formula units in 10 Pa are single BH3 at 100 °C, and 12.3% at 400 °C. The total lacks their reactions with each other, and the oligomers' own channels."], "log10 of the calculated channels' forward rate per second at 200, 300 and 400 °C": {"ωB97M-V": [-31.9, -23.5, -17.6], "PBE0-D3(BJ)": [-34.6, -25.7, -19.4], "r²SCAN-D4": [-33.9, -25.1, -19.0], "ωB97M(2)": [-32.9, -24.3, -18.2], "CCSD(T)": [-30.6, -22.4, -16.6]}}}}, "simulated_growth": {"about": "Simulated every 25 °C. Growth is the metal's atoms a nm² in the last cycle, and counts from 0.15. It's unlimited, as in chemical vapour deposition, if it's over 30 or if a dose of the precursor by itself still deposits over a quarter as much after 200 to 1,900 s of it, on the shared steps, which lack any traps or routes that this cycle's add. That deposit may then still be changing, by tenfold or more. What one reactant deposits otherwise is named at about that share, and etching is a net loss of the metal. Such rates assume an endless supply of gas. Self-limited growth needn't be saturated, since the cycle may clear the residues that stop a reactant by itself. A window is where growth is self-limited, the metal's share of the deposit is within 9 at.% of the film's, the precursor doesn't go on depositing with its residues, and no foreign solid is named. One is named only if it's favoured at the end of every dose (in unlimited growth, of the precursor's), among the elements and the incomplete set of compounds, nearly all binary, that were calculated. The face also has to hold over one atom a nm² of each of its foreign elements, even if only in whole ligands, so a solid may be favoured within a window too. Of several, the one that gains most for each of its atoms is named, though another may be more stable. All four functionals put every checked deposition from a halide, a carbonyl or RuO4 too far uphill, by about half of its enthalpy's mean size, so a lack of growth, or etching, may be false even where they agree.", "doubt": "At 125 to 375 °C in rev-vdW-DF2; 150 to 400 °C in r²SCAN+rVV10; 75 to 375 °C in optB88-vdW; 125 to 350 °C in RPBE growth counts as unlimited only because it's over 30 atoms a nm². It may be saturated, since one layer of Si or B can reduce about 70. Near or below the simulated amounts of B*, DFT's layers rebuild the face or react, so their saturation is unsure, and a real face may go on reacting. Whether rev-vdW-DF2 has a window rests on which adsorbates are assumed to crowd each other.", "rev-vdW-DF2": {"°C": [100, 150, 200, 250, 300, 350, 400], "Rh in a cycle": [10, 55, 62, 62, 64, 70, 71], "Rh from the precursor alone": [0, 0, 0, 0, 0.012, 0.27, 1.6]}, "r²SCAN+rVV10": {"outcomes": {"50 to 100 °C": "self-limited growth, with solid Rh5B4 favoured", "125 °C": "self-limited growth", "150 to 200 °C": "unlimited growth", "225 to 650 °C": "unlimited growth, with solid Rh2P favoured"}, "°C": [100, 150, 200, 250, 300, 350, 400], "Rh in a cycle": [7.1, 53, 61, 64, 63, 67, 70], "Rh from the precursor alone": [0, 0, 0, 0, 0, 0, 0.098]}, "optB88-vdW": {"outcomes": {"50 °C": "self-limited growth", "75 to 175 °C": "unlimited growth", "200 to 650 °C": "unlimited growth, with solid Rh2P favoured"}, "°C": [100, 150, 200, 250, 300, 350, 400], "Rh in a cycle": [51, 59, 64, 66, 68, 70, 71], "Rh from the precursor alone": [0, 0, 0, 0, 0.015, 0.14, 1.4]}, "RPBE": {"outcomes": {"50 to 75 °C": "self-limited growth, with solid Rh5B4 favoured", "100 °C": "self-limited growth", "125 to 650 °C": "unlimited growth"}, "°C": [100, 150, 200, 250, 300, 350, 400], "Rh in a cycle": [24, 62, 66, 67, 68, 71, 78], "Rh from the precursor alone": [0, 0, 0, 0.009, 0.11, 0.98, 6.2], "still_changing_in_the_last_cycle": "625 to 650 °C"}, "rev-vdW-DF2, if every adsorbate crowds every other": {"50 to 550 °C": "no growth of Rh, with solid RhB favoured", "575 to 650 °C": "no growth of Rh, with solid B favoured"}, "rev-vdW-DF2, if a metal atom can join or leave the film with one halogen, as at a kink": {"50 °C": "self-limited growth, with solid Rh5B4 favoured", "75 to 100 °C": "self-limited growth", "125 to 175 °C": "unlimited growth", "200 to 650 °C": "unlimited growth, with solid Rh2P favoured"}}, "one_simulated_cycle": {"about": "Cycle 100 of rev-vdW-DF2's simulation at 100 °C, on each nm². Only the largest amounts are given.", "doses": [{"dose": "[RhCl(PF3)2]2", "gases_given_off_less_taken_up": {"PF3(g)": 21, "[RhCl(PF3)2]2(g)": -5.2, "BCl3(g)": 2.9, "HCl(g)": 0.27}, "left_after_its_purge": {"BCl*": 18, "Cl*": 6.9}}, {"dose": "B2H6", "gases_given_off_less_taken_up": {"H2(g)": 5.0, "BH3(g)": -1.5, "B2H6(g)": -1.1, "BHCl2(g)": 0.6, "BCl3(g)": 0.097, "HCl(g)": 0.025}, "left_after_its_purge": {"BCl*": 16, "Cl*": 6.9, "B*": 4.4, "H*": 0.27}}]}, "simulated_window_up_to_400_°C": {"rev-vdW-DF2": "75 to 100 °C", "r²SCAN+rVV10": "125 °C", "optB88-vdW": "50 °C", "RPBE": "100 °C", "agreement": "All have one, but no temperature is in all of them.", "rev-vdW-DF2, if every adsorbate crowds every other": "none", "rev-vdW-DF2, if the steps whose tops weren't found have no barrier": "75 to 100 °C", "rev-vdW-DF2, if a metal atom can join or leave the film with one halogen, as at a kink": "75 to 100 °C", "solids_within_a_cycle": "At 100 °C rev-vdW-DF2 favours solid RhB after B2H6, by 0.66 eV an atom. The model keeps such atoms on top, for another dose to remove, so a real film may be less pure, or that solid.", "self-limited growth, without the window's other conditions": {"rev-vdW-DF2": "50 to 100 °C", "r²SCAN+rVV10": "50 to 125 °C", "optB88-vdW": "50 °C", "RPBE": "50 to 100 °C"}}}